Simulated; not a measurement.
{"formula": "Sc6Cu2O", "space_group": "P2_1/c", "property": "relaxed structure and formation energy", "method": {"name": "r²SCAN", "program": "dft", "known_error": "On alloys and other crystals with few anions or none in our tests, it missed measured formation enthalpies by 0.05 eV per atom and volumes by 1.5% on average. Its competing phases and elements may have used one too. Put on one zero, their energies agreed within 0.13 meV per atom in nine of ten, but about one magnetic run in fifty ended in another state."}, "notes": ["A learned potential took the relaxation's first steps, and DFT finished it. No distortion of lower symmetry was looked for, except any that an order of spins or orbitals brings, so the crystal may be unstable against one.", "The hull is built from a list of measured and predicted phases of these elements, in the same method. Most of those were relaxed by a learned potential and then loosely by DFT, which in a few left the potential's cell as it was.", "In our tests the cohesive energies of 22 transition metals missed by 0.4 eV per atom on average, and a compound carries its elements' errors in proportion.", "A label such as Sc1 counts that element's sites, in the structure's order.", "The formation energy is relative to hcp Sc (ferromagnetic in r²SCAN, unlike the real metal; the moments lower it by about 40 meV per atom), fcc Cu and O₂ molecules.", "Our list of phases has no other structure of this formula, so none was compared.", "r²SCAN binds monovalent Cu in oxides too weakly against divalent Cu and the metal, by about 0.1 eV for each Cu atom in our test against measurement. So it makes Cu₂O unstable against CuO and Cu, though the real one is stable.", "r²SCAN puts Cu's and Ag's filled d levels too high, so such a compound's gap is typically 0.6 to 1.1 eV too narrow, and can close."], "caution": "Some of these results are doubtful; see the notes after them.", "structure": {"cell": {"a": 6.027, "b": 6.212, "c": 10.577, "beta": 124.21}, "sites": [["Sc", "4e", 0.1384, 0.0175, 0.2461], ["Sc", "4e", 0.2701, 0.7194, 0.0552], ["Sc", "4e", 0.3363, 0.2174, 0.0548], ["Cu", "4e", 0.2745, 0.0421, 0.7518], ["O", "2a", 0, 0, 0]], "relaxed_in": "r²SCAN", "before_relaxation": {"source": "a calculated one from the Alexandria database", "space_group": "P2_1/c", "cell": {"a": 6.059, "b": 6.251, "c": 10.612, "beta": 124.38}, "sites": [["Sc", "4e", 0.1423, 0.0178, 0.2474], ["Sc", "4e", 0.2653, 0.7171, 0.0533], ["Sc", "4e", 0.3381, 0.2149, 0.0534], ["Cu", "4e", 0.2737, 0.0461, 0.751], ["O", "2a", 0, 0, 0]]}}, "values": {"formation_energy_eV_per_atom": -0.869, "energy_above_hull_meV_per_atom": 20, "cohesive_energy_eV_per_atom": 4.74, "band_gap_eV": 0.0, "states_at_fermi_level_per_eV_per_atom": 0.13, "unenhanced_sommerfeld_coefficient_mJ_per_K2_per_mol_of_atoms": 0.3, "density_g_per_cm3": 4.19, "volume_Å3_per_atom": 18.19, "magnetic_order": "none", "dimensions_of_bonding": 3, "is_polar": false, "nearest_neighbours_Å": {"Sc–O": 2.22, "Sc–Cu": 2.53}, "neighbours": {"Sc1": "1 O at 2.24 Å, 2 Cu at 2.53 and 2.85 Å and 10 Sc at 3.13 to 3.55 Å [2 more Cu at 3.55 to 3.56 Å]", "Sc2": "1 O at 2.23 Å, 3 Cu (1 at 2.63, 1 at 2.76 and 1 at 3.25 Å) and 9 Sc at 3.12 to 3.41 Å", "Sc3": "1 O at 2.22 Å, 3 Cu (1 at 2.62, 1 at 2.75 and 1 at 3.20 Å) and 9 Sc at 3.12 to 3.41 Å", "Cu": "8 Sc (6 at 2.53 to 2.85 and 2 at 3.20 to 3.25 Å)", "O": "6 Sc (2 at 2.22, 2 at 2.23 and 2 at 2.24 Å) [OSc₆ octahedron]"}, "lowest_mixture_of_other_formulas": [{"formula": "Sc3CuO", "space_group": "R-3c", "share_of_atoms": 0.556, "formation_energy_eV_per_atom": -1.478, "structure_is_from": "our own calculations"}, {"formula": "Sc2Cu", "space_group": "Pnma", "share_of_atoms": 0.333, "formation_energy_eV_per_atom": -0.205, "structure_is_by_analogy": true}, {"formula": "Sc", "share_of_atoms": 0.111}], "energy_above_that_mixture_meV_per_atom": 20}, "notes_on_the_results": {"notes": ["The states at the Fermi level are averaged over about 0.1 eV. Its bands overlap so little that this average may be what gives it most of them, so they and the Sommerfeld coefficient are only rough.", "The relaxed crystal is itself among the listed phases, one from Alexandria.", "No lower state came from starting with parallel or opposed spins.", "It has no gap, as the valence and conduction bands overlap, by at least 0.03 eV."]}, "run_times": {"relaxation_and_ground_state": ["The learned potential PET-MAD, first guess at the structure, which DFT may not use (18 atoms): 10 s on 4 vCPUs (AMD EPYC).", "r²SCAN single point (18 atoms, 36 k-points, spin-polarised): 35 s on 4 vCPUs (AMD EPYC).", "r²SCAN single point, 11 runs: from 7 s (18 atoms, 96 k-points, light settings) to 50 s (36 atoms, 48 k-points, spin-polarised, light settings) on 16 vCPUs (AMD EPYC), summing to 4.4 min.", "r²SCAN relaxation (18 atoms, 120 k-points, 6 steps): 29 s on 16 vCPUs (AMD EPYC).", "r²SCAN single point with band energies, 3 runs (18 atoms, 150 k-points): from 14 s (bands at 9 k-points) to 31 s (bands at 209 k-points) on 16 vCPUs (AMD EPYC), summing to 61 s.", "Together these used 98 vCPU-minutes."]}}